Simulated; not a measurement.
{"formula": "AgAuS", "space_group": "P2_1/m", "property": "Seebeck coefficient against doping and temperature", "of": {"carriers": "electrons"}, "method": {"name": "Boltzmann equation at a constant relaxation time, on HSE06's bands with spin–orbit coupling, as our own script fitted them to its levels and r²SCAN's", "program": "The DFT code and BoltzTraP2 26.3.1", "known_error": "In our tests on 16 doped crystals with gaps under 1 eV in r²SCAN, it missed 66 measured coefficients by 20 μV/K in the median, and nine in ten by under 70."}, "notes": ["BoltzTraP2 interpolated the bands from 387 k-points that symmetry leaves distinct, and misses further points near the edges by about 1 meV.", "Each mass is that of one parabolic band with as many electrons and the same conductivity or Seebeck coefficient. Those are of the electrons alone, and count the undoped crystal's own among them.", "The values without an axis are for grains of all orientations side by side. In so low a symmetry the axes are the conductivity's principal ones, which are found anew at each doping and temperature.", "While one sign of carrier conducts, the coefficient depends on how the relaxation time changes with energy, and not on its length. The second set of values has scattering in proportion to the density of states, which in doped crystals missed measurements by more, nearly always falling short, and sometimes had the wrong sign.", "The highest power factor is sought among the dopings of 10¹⁷ to 10²¹ per cm³ that give the coefficient the carriers' own sign, and leave the Fermi level within 0.5 eV of the gap.", "Doping only moves the Fermi level in the static crystal's bands, which is crude at 10²¹ per cm³. Phonon drag and polarons are left out, and whether the crystal can be so doped or so heated isn't calculated.", "The remaining notes are on the crystal's structure and ground state.", "r²SCAN+rVV10 puts Cu's and Ag's filled d levels too high, so such a compound's gap is typically 0.6 to 1.1 eV too narrow, and can close.", "With spin–orbit coupling a gap in r²SCAN+rVV10 is usually too narrow, so it needn't be nearer the real one than the gap without."], "caution": "Some of these results are doubtful; see the notes after them.", "structure": {"cell": {"a": 4.086, "b": 5.931, "c": 5.744, "beta": 70.55}, "sites": [["Ag", "2a", 0, 0, 0], ["Au", "2c", 0, 0, 0.5], ["S", "2e", 0.3313, 0.25, 0.1965]], "relaxed_in": "r²SCAN+rVV10", "starting_structure": "a calculated one, made by putting other elements into a structure from the Materials Project or the Crystallography Open Database and relaxing it with the learned potential PET-OMat"}, "values": {"net_doping_per_cm3": [1e+18, 1e+19, 1e+20, 1e+21], "seebeck_coefficient_microvolt_per_K": {"300 K": [-300, -127, -35, null], "600 K": [-392, -204, -69, null], "900 K": [-401, -256, -100, null]}, "seebeck_coefficient_with_scattering_by_density_of_states_microvolt_per_K": {"300 K": [-246, -86, -15, null], "600 K": [-336, -152, -33, null], "900 K": [-376, -199, -53, null]}, "seebeck_coefficient_by_axis_microvolt_per_K": {"best conducting": {"300 K": [-297, -123, -37, null], "600 K": [-387, -198, -73, null], "900 K": [-401, -249, -106, null]}, "second": {"300 K": [-303, -130, -32, null], "600 K": [-397, -209, -63, null], "900 K": [-414, -263, -93, null]}, "third": {"300 K": [-304, -132, -40, null], "600 K": [-401, -214, -78, null], "900 K": [-324, -268, -112, null]}}, "conductivity_over_relaxation_time_1e18_per_ohm_m_s": {"300 K": [0.17, 1.6, 12, null], "600 K": [0.15, 1.5, 12, null], "900 K": [0.16, 1.4, 12, null]}, "conductivity_over_relaxation_time_by_axis_1e18_per_ohm_m_s": {"best conducting": {"300 K": [0.26, 2.4, 18, null], "600 K": [0.23, 2.2, 17, null], "900 K": [0.23, 2.0, 17, null]}, "second": {"300 K": [0.22, 2.1, 17, null], "600 K": [0.2, 2.0, 16, null], "900 K": [0.21, 1.9, 16, null]}, "third": {"300 K": [0.03, 0.29, 2.7, null], "600 K": [0.029, 0.29, 2.7, null], "900 K": [0.034, 0.28, 2.6, null]}}, "undoped_seebeck_coefficient_microvolt_per_K": {"600 K": -242, "900 K": -173}, "undoped_seebeck_coefficient_with_scattering_by_density_of_states_microvolt_per_K": {"600 K": -591, "900 K": -417}, "undoped_seebeck_coefficient_by_axis_microvolt_per_K": {"best conducting": {"600 K": -269, "900 K": -214}, "second": {"600 K": -333, "900 K": -222}, "third": {"600 K": 230, "900 K": 182}}, "undoped_conductivity_over_relaxation_time_1e18_per_ohm_m_s": {"600 K": 0.003, "900 K": 0.062}, "undoped_conductivity_over_relaxation_time_by_axis_1e18_per_ohm_m_s": {"best conducting": {"600 K": 0.0045, "900 K": 0.087}, "second": {"600 K": 0.0037, "900 K": 0.079}, "third": {"600 K": 0.00098, "900 K": 0.021}}, "undoped_carriers_of_each_sign_per_cm3": {"600 K": 1.4e+16, "900 K": 3.1e+17}, "fermi_level_above_the_conduction_band_bottom_eV": {"300 K": [-0.02, 0.07, 0.3, null], "600 K": [-0.11, 0.03, 0.29, null], "900 K": [-0.21, -0.02, 0.27, null]}, "conductivity_mass_in_electron_masses": {"300 K": [0.17, 0.18, 0.23, null], "600 K": [0.18, 0.19, 0.23, null], "900 K": [0.2, 0.2, 0.24, null]}, "seebeck_mass_in_electron_masses": {"300 K": [0.22, 0.22, 0.25, null], "600 K": [0.23, 0.23, 0.25, null], "900 K": [0.24, 0.24, 0.26, null]}, "highest_power_factor_over_relaxation_time_1e10_W_per_m_K2_s": {"300 K": 2.6, "600 K": 6.9, "900 K": 12}, "doping_at_that_power_factor_per_cm3": {"300 K": 9e+18, "600 K": 3e+19, "900 K": 5e+19}, "seebeck_coefficient_at_that_power_factor_microvolt_per_K": {"300 K": -134, "600 K": -137, "900 K": -137}, "gap_of_these_bands_eV": 0.75}, "ground_state": {"method": "r²SCAN+rVV10", "program": "dft", "energy_above_hull_meV_per_atom": 69, "magnetic_order": "none"}, "notes_on_the_results": {"notes": ["The bands are r²SCAN's, corrected by a fit to HSE06's own levels at 52 k-points. Near the edges the fit misses a point that is left out of it by about 3 meV, on average.", "The bands have a gap of 0.75 eV, against a gap of 0.36 eV in r²SCAN with spin–orbit coupling. HSE06 was made self-consistent on a thin k-mesh, which can widen a narrow gap by about 0.05 eV.", "Within 0.3 eV of their bottom, the conduction bands have minima at Γ (one valley).", "The undoped crystal's own electrons and holes change the coefficient by 10 μV/K or more up to 10¹⁸ per cm³ at 900 K, and the second set's often at heavier doping and lower temperature too. Those values hang on the gap, and on giving electrons and holes the same relaxation time.", "The undoped values hang on the gap, and the coefficient above all on the assumption that electrons and holes have the same relaxation time. At 600 K they hold only for a perfect crystal, since a real one's defects can outnumber so few carriers. At 300 K the gap is too wide for the sums to give them.", "A null Seebeck coefficient at one doping is where the Fermi level would lie over 0.5 eV beyond the gap, which wasn't calculated.", "The remaining notes are on the crystal's structure and ground state.", "The crystal's relaxation moved far from the starting structure.", "The crystal's strongest bonds, judged by their lengths, formed layers before its relaxation, and now form a three-dimensional network.", "The crystal lies 69 meV per atom above another structure of this formula, one from our own calculations in space group Cc."]}, "run_times": {"this_property": ["r²SCAN single point, 2 runs (6 atoms): 7 s (72 k-points) and 12 s (280 k-points) on 4 vCPUs (AMD EPYC).", "r²SCAN single point with band energies (6 atoms, 162 k-points, bands at 273 k-points): 11 s on 16 vCPUs (AMD EPYC).", "r²SCAN single point with band energies (6 atoms, 162 k-points, bands at 5 k-points): 9 s on 4 vCPUs (AMD EPYC).", "r²SCAN+SOC single point with band energies, 7 runs (6 atoms, 144 k-points): from 7 s (bands at 23 k-points) to 27 s (bands at 90 k-points) on 16 vCPUs (Intel Xeon), summing to 98 s.", "Gaussian-process model of a hybrid's correction to the bands, 3 runs: 1 to 2 s each on 4 vCPUs (Intel Xeon), summing to 5 s.", "HSE06+SOC single point with band energies, 2 runs (6 atoms, 36 k-points, light settings): 58 s (bands at 17 k-points) and 77 s (bands at 21 k-points) on 16 vCPUs (Intel Xeon).", "BoltzTraP2, band interpolation and Boltzmann transport (6 atoms, 3 bands, 387 irreducible k-points): 23 s on 4 vCPUs (Intel Xeon).", "BoltzTraP2, band interpolation and search for valleys (6 atoms, 3 bands, 387 irreducible k-points): 18 s on 4 vCPUs (Intel Xeon).", "Together these used 70 vCPU-minutes."]}}